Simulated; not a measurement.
{"formula": "In0.754Ga0.246P", "space_group": "F-43m", "property": "random alloy", "of": {"alloy": "In1-xGaxP", "x": 0.246}, "method": {"name": "r²SCAN+rVV10 on a special quasirandom cell of 130 atoms, at 0 K and without the entropy of mixing; the gap is HSE06's without spin–orbit coupling, self-consistent on one k-point, plus what a dense mesh adds in the end members, and with degenerate band edges averaged", "program": "The DFT code, and icet 4.0 for the arrangement", "known_error": "In our tests on 14 alloys of tetrahedral semiconductors, the gap (with spin–orbit coupling, where that was calculated) was on average 0.2 eV narrower than the measured one (mostly at low temperature); outside the nitrides the bowing was on average 0.1 eV off, and usually too small; and six alloys' interaction parameters lay on average 0.03 eV from those fitted to phase diagrams, usually above."}, "notes": ["The gap with spin–orbit coupling is HSE06's, less the 0.03 eV that the coupling takes from the end members' gaps in r²SCAN+rVV10, in proportion.", "The distances are means over each shared site's 4 nearest atoms.", "Our list of phases has no other structure of this formula, so none was compared."], "structure": {"cell": {"a": 5.773}, "sites": [[{"In": 0.754, "Ga": 0.246}, "4a", 0, 0, 0], ["P", "4c", 0.25, 0.25, 0.25]], "relaxed_in": "r²SCAN+rVV10", "starting_structure": "one between the relaxed InP and GaP, both begun in the structure of InP, which is a measured one from the Crystallography Open Database"}, "values": {"band_gap_eV": 1.66, "band_gap_with_spin_orbit_eV": 1.63, "gap_type": "direct", "valence_top_at": "Γ", "conduction_bottom_at": "Γ", "bowing_at_this_x_eV": 0.61, "end_members_gaps_in_this_structure_eV": {"InP": 1.42, "GaP": 2.25}, "mixing_energy_meV_per_atom": 15.0, "interaction_parameter_eV_per_shared_site": 0.161, "formation_energy_eV_per_atom": -0.377, "density_g_per_cm3": 4.65, "volume_Å3_per_atom": 24.05, "volume_above_vegards_law_percent": -0.1, "mean_nearest_neighbour_distances_Å": {"In–P": 2.54, "Ga–P": 2.39}}, "ground_state": {"method": "r²SCAN+rVV10", "program": "dft", "energy_above_hull_meV_per_atom": 15}, "notes_on_the_results": {"notes": ["The bowing is of the gap at Γ, which is 1.42 eV in InP and 2.87 in GaP.", "The structure is the supercell's average, in InP's symmetry, and the atoms lie up to 0.22 Å from its sites. A learned potential took the relaxation's first steps, and DFT finished it.", "The formation energy is relative to fcc In, α-Ga and black P (measured enthalpies start from red P or else from white P, which lies higher)."]}, "run_times": {"this_property": ["r²SCAN+rVV10 single point, 6 runs (2 atoms): from 2 s (9×9×9 k-mesh) to 16 s (520 k-points) on 4 vCPUs, summing to 41 s.", "r²SCAN+rVV10 relaxation, 2 runs (2 atoms, 6×6×6 k-mesh, 4 steps): 4 to 5 s each on 4 vCPUs.", "r²SCAN+rVV10 relaxation (130 atoms, 2×2×2 k-mesh, 4 steps): 16 min on 16 vCPUs (AMD EPYC).", "r²SCAN+rVV10 single point with band energies, 7 runs (2 atoms): from 2 s (6×6×6 k-mesh, bands at 45 k-points) to 9 s (65 k-points, bands at 5 k-points) on 4 vCPUs, summing to 29 s.", "r²SCAN+rVV10 single point with band energies (130 atoms, 1 k-point, bands at 5 k-points): 7.6 min on 16 vCPUs (AMD EPYC).", "The learned potential PET-MAD, relaxations of the shaken end members, with the choice of their supercell (130 atoms): 2.2 min on 4 vCPUs (AMD EPYC).", "HSE06 single point with band energies, 4 runs (2 atoms, bands at 5 k-points): from 7 s (6×6×6 k-mesh) to 34 s (7×7×7 k-mesh) on 16 vCPUs (AMD EPYC), summing to 81 s.", "icet and the learned potential PET-MAD, search for a special quasirandom structure, and its relaxation to start DFT from (130 atoms): 56 s on 4 vCPUs (AMD EPYC).", "r²SCAN+rVV10+SOC single point with band energies, 2 runs (2 atoms, 65 k-points, bands at 5 k-points): 17 to 19 s each on 4 vCPUs (Intel Xeon).", "HSE06 single point with unfolded bands (130 atoms, 1 k-point, bands at 2 k-points): 32 min on 32 vCPUs (AMD EPYC).", "Together these used 24 vCPU-hours.", "Its runs, timed or not, include those on its pure end members."]}}